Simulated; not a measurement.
{"formula": "Rb2PbU3S8", "space_group": "R3m", "property": "magnetic ground state among collinear orders", "method": {"name": "r²SCAN+rVV10", "program": "dft", "known_error": "On compounds of Ce, Yb and the actinides in our tests, it told rightly whether a magnet has a net moment or is an antiferromagnet in 29 of 41, and gave moments to 30 of 43 that have no magnetic order. Its competing phases and elements may have used any of our builds. Put on one zero, their energies agreed within 0.13 meV per atom in nine of ten, but about one magnetic run in fifty ended in another state."}, "notes": ["The moments are spins alone, and a site's is that within a sphere whose radius is about 0.4 of its atom's shortest bond.", "A label such as S1 counts that element's sites, in the structure's order.", "The values with spin–orbit coupling rest on a further run, with no atom moved and the spins started along c. All the others leave it out. A small change in an actinide's spin doesn't show that the coupling matters little.", "A partly filled 5f shell has several states in r²SCAN, and a calculation can end in one that is up to 0.1 eV per atom above the lowest, with another gap and another ranking of the magnetic orders.", "The moments on uranium are the spins alone, without the orbital moment, which opposes the spin and is usually as large or larger. The real moments on uranium, and their order, may be quite different, or they may vanish.", "r²SCAN puts the filled 5f levels of uranium too high and the empty ones too low, so the real gap may be much wider than r²SCAN's.", "The ground state's two gaps alone don't show whether spin–orbit coupling has inverted the bands."], "caution": "Some of these results are doubtful; see the notes after them.", "values": {"magnetic_order": "ferromagnetic", "kind_of_order_is_decided_in_this_method": false, "net_moment_μB_per_formula_unit": 6.0, "magnetisation_T": 0.15, "site_moments_μB": {"U": 1.9, "S1": -0.07, "S2": -0.06, "S3": -0.07, "S4": -0.06}, "with_spin_orbit": {"sizes_of_spin_moments_μB": {"U": 1.76}, "net_spin_moment_μB_per_formula_unit": 5.65}, "without_it_on_the_same_k_points": {"sizes_of_spin_moments_μB": {"U": 1.9}, "net_spin_moment_μB_per_formula_unit": 6.0}}, "structure": {"cell": {"a": 8.153, "c": 23.546}, "sites": [["Rb", "3a", 0, 0, 0], ["Rb", "3a", 0, 0, 0.3614], ["Pb", "3a", 0, 0, 0.6098], ["U", "9b", 0.1686, 0.8314, 0.831], ["S", "3a", 0, 0, 0.2255], ["S", "3a", 0, 0, 0.7726], ["S", "9b", 0.152, 0.848, 0.1056], ["S", "9b", 0.1743, 0.8257, 0.5615]], "relaxed_in": "r²SCAN+rVV10", "starting_structure": "a calculated one from the Alexandria database"}, "ground_state": {"method": "r²SCAN+rVV10", "program": "dft", "energy_above_hull_meV_per_atom": 90}, "notes_on_the_results": {"notes": ["By their coarse meshes of k-points, the list's energies can be several meV off.", "The magnetic order is undecided, since the lowest states are too close to rank with confidence. One of them has opposed spins and no net moment, and the values are for another.", "This is the lowest state found from eight collinear starts. The list's distances and energies, per U, are from rougher runs with fewer k-points, on the structure relaxed from parallel spins. With the full k-points, and relaxed only where that promised a gain, the best other state lies within 0.1 meV per U of it. The list leaves out further states, from +31 up."]}}